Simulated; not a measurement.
{"formula": "MgPtO3", "space_group": "R3c", "property": "band gap under pressure", "method": {"name": "r²SCAN, from cells of slightly less and more volume with the shape and atoms relaxed, at 0 K", "program": "dft", "known_error": "In our tests of r²SCAN on nine mostly stiff crystals without moments, the gap's dE/d ln V was on average 1.0 eV from the measured one and its dE/dP 7 meV per GPa, though a soft crystal's error per GPa can be many times that."}, "notes": ["The slopes leave out spin–orbit coupling, which can change them.", "The remaining notes are on the crystal's structure and ground state.", "In our tests on compounds of Rh, Ir, Pd, Pt or Au with oxygen or a halogen, the gap in r²SCAN was typically 30 to 50% narrower than HSE06's, which may itself be too wide."], "values": {"gap_slope_with_pressure_meV_per_GPa": 17.2, "gap_slope_with_log_volume_eV": -3.45, "least_direct_gap_slope_with_log_volume_eV": -3.52, "hydrostatic_bulk_modulus_GPa": 201}, "structure": {"cell": {"a": 5.149, "c": 13.722}, "sites": [["Mg", "6a", 0, 0, 0], ["Pt", "6a", 0, 0, 0.2027], ["O", "18b", 0.0348, 0.3631, 0.273]], "relaxed_in": "r²SCAN", "starting_structure": "a calculated one from the Open Quantum Materials Database"}, "ground_state": {"method": "r²SCAN", "program": "dft", "energy_above_hull_meV_per_atom": 21, "band_gap_eV": 1.61, "band_gap_with_spin_orbit_eV": 1.52, "magnetic_order": "none"}, "notes_on_the_results": {"notes": ["With 2% less and more volume (steps of 0.02 in ln V), and the shape and atoms relaxed, the pressure changes by +4.20 and −3.84 GPa, which is a bulk modulus of 201 GPa. Each 1% of volume changes a by 0.30% and c by 0.39%.", "The r²SCAN gap changes by +70 meV when squeezed and by −68 meV when stretched, so dE/d ln V is −3.45 eV and dE/dP is 17.2 meV per GPa.", "The least direct gap changes by +72 meV when squeezed and by −69 meV when stretched, so its dE/d ln V is −3.52 eV and its dE/dP is 17.5 meV per GPa."]}, "run_times": {"this_property": ["r²SCAN relaxation in a fixed cell, 5 runs (10 atoms, 7×7×7 k-mesh): from 8 s (1 step) to 12 s (4 steps) on 16 vCPUs (AMD EPYC), summing to 49 s.", "r²SCAN single point with band energies, 3 runs (10 atoms, 108 k-points, bands at 35 k-points): 9 s each on 4 vCPUs (AMD EPYC), summing to 27 s.", "Together these used 15 vCPU-minutes."]}}